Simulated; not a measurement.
{"formula": "Tl2P2S6", "space_group": "Immm", "property": "large polarons", "method": {"name": "r²SCAN, by Fröhlich's model and Feynman's solution of it, from the band masses, the Born charges and the vibrations at Γ", "program": "dft", "known_error": "In our tests on six simple semiconductors and halides, the electrons' coupling lay within 20% of the value that follows from measurements in five (listed by Devreese, arXiv:cond-mat/0004497) and was half of it in CuCl (whose measured phonon we took from memory), and holes, edges of d or f bands and compounds of Pb, Bi or Po weren't tested."}, "notes": ["Spin–orbit coupling is left out. Where an edge is made of the levels of Tl, other than s levels, it can change that carrier's mass severalfold, and the other values change with the mass.", "Masses are in electron masses, at the polar phonons' energy from each band edge, and α is the Fröhlich coupling. The model leaves out short-range forces, which can trap a carrier whatever its α.", "Here k is in the reciprocal vectors of the cell that is given.", "The remaining notes are on the crystal's structure and ground state.", "The gap in r²SCAN is typically 20 to 30% too narrow, by our tests."], "caution": "Some of these results are doubtful; see the notes after them.", "values": {"electron_frohlich_coupling": null, "electron_polaron_binding_meV": null, "electron_polaron_mass_m_e": null, "hole_frohlich_coupling": null, "hole_polaron_binding_meV": null, "hole_polaron_mass_m_e": null, "mean_longitudinal_polar_phonon_meV": null}, "structure": {"cell": {"a": 6.982, "b": 8.075, "c": 9.08}, "sites": [["Tl", "4g", 0, 0.2592, 0], ["P", "4i", 0, 0, 0.3374], ["S", "4h", 0, 0.1927, 0.5], ["S", "8m", 0.2406, 0, 0.2227]], "relaxed_in": "r²SCAN", "starting_structure": "a measured one from the Crystallography Open Database"}, "ground_state": {"method": "r²SCAN", "program": "dft", "energy_above_hull_meV_per_atom": 0, "magnetic_order": "none"}, "notes_on_the_results": {"notes": ["A polar vibration is so soft that the coupling depends on small errors in the forces. The lowest polar one lies at 35 cm⁻¹, and its kinetic energy is 53% S, 33% Tl and 14% P. Adding (2.5 meV)² to the square of each vibration's energy changes the coupling by more than our limit of 8%.", "ε∞ is 5.35 and ε₀ is 19.6, and 1/ε∞ − 1/ε₀, as a mean over directions, is 0.136. The longitudinal polar modes that screen most lie between 8 and 68 meV. One mean stands for them only roughly. Of all this, only ε∞ counts as a value.", "Electrons, at the zone-boundary point k = (0, 0.5, 0.5): the conductivity mass is 0.80, and α uses ⟨√m⟩² = 0.99. Summed over the polar modes, α is 4.78, and with a mean phonon of 13 meV the length √(ħ/2mω) is 17.5 Å. The polaron is bound by 64.3 meV, and its mass is 5.2. With the band's anisotropy, the coupling is taken to add to the polaron's mass as α = 5.94 would in a round band. By direction and band, the masses run from about 0.48 to 6.4 or more, so one mass stands for them only roughly. The polaron's mass is unsure, since at so strong a coupling it rises steeply with any error in α, and the carrier may trap itself. None of these numbers for the electrons counts as a value, since they rest on that soft vibration.", "Holes, at a point near k = (0, 0.09, 0.43): the conductivity mass is 1.4, and α uses ⟨√m⟩² = 1.9. Summed over the polar modes, α is 6.69, and with a mean phonon of 12 meV the length √(ħ/2mω) is 12.7 Å. The polaron is bound by 94.5 meV, and its mass is 130. With the band's anisotropy, the coupling is taken to add to the polaron's mass as α = 9.59 would in a round band. By direction and band, the masses run from about 0.83 to 25 or more, so one mass stands for them only roughly. The polaron's binding and mass are unsure, since so strongly coupled a carrier may well trap itself and hop, which a large polaron's model doesn't describe. Another valley at the zone-boundary point k = (0.5, 0.5, 0.5), 0.09 eV further from the gap, is left out. None of these numbers for the holes counts as a value, since they rest on that soft vibration."]}, "run_times": {"this_property": ["r²SCAN DFPT Γ-point phonons, permittivity and Born charges with their ground state (10 atoms, 72 k-points, 180-point k-mesh for the density and further k-points of its own for the field's response): 33 s on 16 vCPUs (AMD EPYC).", "r²SCAN DFPT Γ-point phonons with their ground state (10 atoms, 6×6×6 k-mesh): 37 s on 16 vCPUs (AMD EPYC).", "r²SCAN single point with band energies, 2 runs (10 atoms, 45 k-points): 7 s (bands at 105 k-points) and 11 s (bands at 204 k-points) on 16 vCPUs (AMD EPYC).", "r²SCAN single point with band energies, 6 runs (10 atoms, 45 k-points): from 6 s (bands at 4 k-points) to 10 s (bands at 11 k-points) on 4 vCPUs (AMD EPYC), summing to 43 s.", "Together these used 26 vCPU-minutes."]}}